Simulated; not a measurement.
{"formula": "MgAlSi", "space_group": "Pnma", "property": "Seebeck coefficient against doping and temperature", "of": {"carriers": "electrons"}, "method": {"name": "Boltzmann equation at a constant relaxation time, on HSE06's bands with spin–orbit coupling, as our own script fitted them to its levels and r²SCAN's", "program": "The DFT code and BoltzTraP2 26.3.1", "known_error": "In our tests on five undoped semimetals at 300 K, it had the wrong sign in two, and missed the measured coefficients by 8 to 79 μV/K, while it gave another, Fe₂VAl, a false gap of about 1 eV. In later tests with the DFT code on ScAs and WSi₂, whose bands overlap by over 1 eV, it had the right signs, and missed their small coefficients by up to 7 μV/K. Our only test on a doped crystal whose bands overlap by over 0.1 eV in r²SCAN was Cu₃SbSe₄, which is really a semiconductor, and there it missed measured coefficients by up to 370 μV/K."}, "notes": ["Each mass is that of one parabolic band with as many electrons and the same conductivity or Seebeck coefficient. Those are of the electrons alone, and count the undoped crystal's own among them.", "The values without an axis are for grains of all orientations side by side.", "While one sign of carrier conducts, the coefficient depends on how the relaxation time changes with energy, and not on its length. The second set of values has scattering in proportion to the density of states, which in doped crystals missed measurements by more, nearly always falling short, and sometimes had the wrong sign. Among undoped semimetals it had the measured sign in CoSi, NbP, NbAs, TaAs and ScAs, but on r²SCAN's bands not in Fe₂VAl.", "Doping only moves the Fermi level in the static crystal's bands, which is crude at 10²¹ per cm³. Phonon drag and polarons are left out, and whether the crystal can be so doped or so heated isn't calculated."], "caution": "Some of these results are doubtful; see the notes after them.", "values": {"seebeck_coefficient_microvolt_per_K": null}, "structure": {"cell": {"a": 6.566, "b": 3.998, "c": 8.003}, "sites": [["Mg", "4c", 0.038, 0.25, 0.1743], ["Al", "4c", 0.1392, 0.25, 0.5674], ["Si", "4c", 0.2586, 0.25, 0.8783]], "relaxed_in": "r²SCAN", "starting_structure": "a calculated one from the Materials Project"}, "ground_state": {"method": "r²SCAN", "program": "dft", "energy_above_hull_meV_per_atom": 77, "magnetic_order": "none"}, "notes_on_the_results": {"notes": ["The fit to HSE06's levels misses by more than our check allows. The interpolation misses further points by about 19 meV and puts a band edge 41 meV beyond every calculated level, which is more than our check allows. So the figures are only a guide, and aren't counted as this crystal's values.", "The bands are r²SCAN's, corrected by a fit to HSE06's own levels at 66 k-points. Near the edges the fit misses a point that is left out of it by about 41 meV, on average.", "The bands have an overlap of 2.43 eV, against an overlap of 2.16 eV in r²SCAN with spin–orbit coupling. A narrow gap or an overlap can change much with the method, and these results with it.", "Within 0.3 eV of their bottom, the conduction bands have minima at a point near k = (0.28, 0.5, 0.5) (2 valleys, shared by 2 bands) and at the zone-boundary point k = (0.5, 0.5, 0.5) (one valley, shared by 2 bands, 0.10 eV higher). Here k is in the reciprocal axes of the conventional cell. Valleys with a barrier of under 15 meV between them count as one.", "BoltzTraP2 interpolated the bands from 784 k-points that symmetry leaves distinct, and misses further points in and around the overlap by about 19 meV.", "If the real crystal has a gap, even HSE06 may leave it too narrow or closed, since the structure was relaxed without one, which can move the bonds that set it.", "The undoped crystal's own electrons and holes change the coefficient by 10 μV/K or more up to 10²¹ per cm³ at 300 K, up to 10²¹ at 600 K and up to 10²¹ at 900 K, and the second set's often at heavier doping and lower temperature too. Those values hang on the overlap, and on giving electrons and holes the same relaxation time.", "The undoped values hang on the overlap, and the coefficient above all on the assumption that electrons and holes have the same relaxation time.", "The highest power factor is sought among the dopings of 10¹⁷ to 10²¹ per cm³ that give the coefficient the carriers' own sign, and leave the Fermi level within 0.5 eV of the overlap. At 900 K it is still rising at one of those limits. At 300, 600 and 900 K its coefficient is under 100 μV/K in size, so the carriers' own conduction of heat would leave a poor thermoelectric."]}, "run_times": {"this_property": ["r²SCAN+SOC single point with band energies, 10 runs (12 atoms, 240 k-points): from 14 s (bands at 37 k-points) to 29 s (bands at 132 k-points) on 16 vCPUs (AMD EPYC), summing to 3.6 min.", "Gaussian-process model of a hybrid's correction to the bands, 5 runs: 1 to 2 s each on 4 vCPUs (AMD EPYC), summing to 8 s.", "HSE06+SOC single point with band energies, 4 runs (12 atoms, 45 k-points, light settings): from 63 s to 88 s (both of those: bands at 12 k-points) on 16 vCPUs (AMD EPYC), summing to 5.0 min.", "BoltzTraP2, band interpolation and Boltzmann transport (12 atoms, 18 bands, 784 irreducible k-points): 35 s on 4 vCPUs (AMD EPYC).", "BoltzTraP2, band interpolation and search for valleys (12 atoms, 18 bands, 784 irreducible k-points): 28 s on 4 vCPUs (AMD EPYC).", "Together these used 2.4 vCPU-hours."]}}